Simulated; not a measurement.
{"formula": "LiB13C2", "space_group": "Imma", "property": "lattice thermal conductivity", "of": {"temperature_K": 600}, "method": {"name": "the phonons' Boltzmann equation with three-phonon, four-phonon and isotope scattering, and wave-like tunnelling between branches, on forces from r²SCAN", "program": "The DFT code, phono3py 4.13 and FourPhonon 1.3, with our own scripts for the force constants", "known_error": "In our test of r²SCAN near 300 K on 44 crystals that are bonded in three dimensions, it lay typically 13% above single crystals' measured values and 50% above polycrystals', and one in ten was off by a factor of 2."}, "notes": ["The conductivity is a mean over directions, for the perfect lattice as it is at 0 K, whether or not that survives to this temperature.", "The force constants were fitted to the forces in 46 randomly displaced supercells, with Born charges found by perturbation theory with r²SCAN.", "The strongest bonds set the cubic forces' share, which says little of a loosely held atom.", "The carriers' medians are weighted by the heat that each mode carries, and that of the free path needn't be the product of the other two. These medians follow whichever modes still carry the heat, so more scattering can raise them.", "Branches are counted from the lowest at each wavevector.", "The phonons' mesh has 150 wavevectors, and a listed mode's share of the heat is that of all its equivalent wavevectors together. The modes nearest Γ also stand for the longer waves that the mesh misses, so their shares, and those of the lowest frequencies, depend on the mesh. The four-phonon rates are sampled at random, so the lifetime and share of a mode that is scattered mostly that way can be far off.", "Tunnelling between branches is in the conductivity, and is left out of the shares of the heat and of the medians.", "The crystal is taken as perfectly ordered, and any mixing of its elements on one kind of site, as in a solid solution, would usually lower the conductivity, and greatly if their masses differ widely.", "Wavevectors q are in the reciprocal axes of the conventional cell. After ≡ comes the shortest equivalent one.", "The remaining notes are on the crystal's structure and ground state.", "The gap in r²SCAN is typically 20 to 30% too narrow, by our tests."], "values": {"conductivity_W_per_m_K": 10, "conductivity_by_axis_W_per_m_K": {"a": 11, "b": 7.8, "c": 11}, "isotopically_pure_conductivity_W_per_m_K": 11, "conductivity_in_100_nm_grains_W_per_m_K": 8.3, "conductivity_by_axis_within_one_100_nm_grain_W_per_m_K": {"a": 9.3, "b": 7.0, "c": 8.6}, "frequency_below_which_heat_is_carried_in_100_nm_grains_cm-1": {"50%": 206, "90%": 617}, "percent_of_heat_by_the_lowest_three_branches_in_100_nm_grains": 38, "lattice_thermal_diffusivity_mm2_per_s": 2.4, "isochoric_heat_capacity_MJ_per_m3_K": 4.21, "heat_carriers": {"median_free_path_nm": 13, "median_speed_km_per_s": 7.6, "median_lifetime_ps": 1.7, "percent_of_heat_capacity_that_carries_half_the_heat": 0.84}, "frequency_below_which_heat_is_carried_cm-1": {"50%": 176, "90%": 578}, "percent_of_heat_by_frequency_cm-1": {"0 to 200": 57, "200 to 300": 10, "300 to 400": 10, "400 to 500": 9, "500 to 600": 6, "600 to 700": 6, "over 700": 3}, "percent_of_heat_by_branch": {"1": 8, "2": 14, "3": 18, "4": 20, "5": 1, "6": 0, "7 to 96": 38}, "modes_that_carry_the_most_heat": [{"branch": 4, "at": "q = (0, 0, 1/5)", "equivalent_wavevectors": 2, "frequency_cm-1": 118, "speed_km_per_s": 14, "lifetime_ps": 11, "percent_of_heat": 7.7}, {"branch": 3, "at": "q = (0, 1/3, 1/5)", "equivalent_wavevectors": 4, "frequency_cm-1": 116, "speed_km_per_s": 12, "lifetime_ps": 4.9, "percent_of_heat": 5.2}, {"branch": 2, "at": "q = (1/5, 0, 0)", "equivalent_wavevectors": 2, "frequency_cm-1": 114, "speed_km_per_s": 9.1, "lifetime_ps": 7.7, "percent_of_heat": 3.7}, {"branch": 1, "at": "q = (1/5, 1/3, 0)", "equivalent_wavevectors": 4, "frequency_cm-1": 117, "speed_km_per_s": 9.0, "lifetime_ps": 3.7, "percent_of_heat": 2.6}, {"branch": 4, "at": "q = (1/5, 0, 0)", "equivalent_wavevectors": 2, "frequency_cm-1": 176, "speed_km_per_s": 13, "lifetime_ps": 2.8, "percent_of_heat": 2.6}, {"branch": 3, "at": "q = (1/5, 1/3, 1/5)", "equivalent_wavevectors": 8, "frequency_cm-1": 147, "speed_km_per_s": 10, "lifetime_ps": 1.5, "percent_of_heat": 2.4}, {"branch": 4, "at": "q = (1/5, 1/3, 0)", "equivalent_wavevectors": 4, "frequency_cm-1": 184, "speed_km_per_s": 12, "lifetime_ps": 1.7, "percent_of_heat": 2.2}, {"branch": 4, "at": "q = (0, 1/3, 0)", "equivalent_wavevectors": 2, "frequency_cm-1": 144, "speed_km_per_s": 13, "lifetime_ps": 2.5, "percent_of_heat": 2.1}], "heat_capacity_weighted_anharmonic_linewidth_percent_of_frequency": 2.0, "cubic_forces_at_classical_thermal_displacements_percent_of_harmonic": 18, "four_phonon_percent_of_heat_carrying_phonons_scattering": 19, "tunnelling_percent_of_conductivity": 14}, "structure": {"cell": {"a": 5.664, "b": 10.81, "c": 8.028}, "sites": [["Li", "4e", 0, 0.25, 0.1962], ["B", "4e", 0, 0.25, 0.8641], ["B", "8h", 0, 0.0738, 0.6772], ["B", "8h", 0, 0.1667, 0.4878], ["B", "16j", 0.1604, 0.0689, 0.3408], ["B", "16j", 0.2469, 0.0717, 0.9485], ["C", "8h", 0, 0.1193, 0.8704]], "relaxed_in": "r²SCAN", "starting_structure": "a calculated one from the Materials Project"}, "ground_state": {"method": "r²SCAN", "program": "dft", "energy_above_hull_meV_per_atom": 0, "magnetic_order": "none"}, "notes_on_the_results": {"notes": ["The conductivity would be 36% higher without four-phonon scattering, and 1% lower in the relaxation-time approximation.", "Our own correction for the longest sound waves, which phono3py's mesh samples poorly, gives 13% of the conductivity.", "The grains' walls are taken to scatter every phonon. The conductivity in grains includes 1.4 W/(m K) of tunnelling, which was calculated again with the walls' scattering added to the modes' widths. The values by axis within one grain include tunnelling.", "Tunnelling isn't calculated again for the mean values without four-phonon scattering and with one isotope of each element, but is held at 1.4 W/(m K).", "By the fitted force constants, the lowest optical mode at Γ is 81 cm⁻¹, moving the atoms mostly along a, with 96% of its kinetic energy on Li; and the lowest mode of the waves that double the cell, at the zone-boundary point q = (0, 0, 1) ≡ (0, 1, 0), is 69 cm⁻¹, moving the atoms mostly along a, with 99% of its kinetic energy on Li. A mode can be low because its atoms are heavy, so these shares needn't show which atom is held most loosely.", "A separate calculation of its harmonic spectrum, by frozen waves, found no imaginary mode at its own wavevectors."]}, "run_times": {"this_property": ["Drawing of randomly displaced supercells: 4 s on 4 vCPUs (AMD EPYC).", "r²SCAN single point, 50 runs: from 6 s (96 atoms, 6 k-points) to 33 s (160 atoms, 18 k-points) on 16 vCPUs, summing to 13 min.", "r²SCAN DFPT permittivity and Born charges with their ground state (32 atoms, 45 k-points, further k-points of its own for the field's response): 11 s on 16 vCPUs (AMD EPYC).", "phono3py and FourPhonon, phonon Boltzmann transport with three-phonon scattering and randomly sampled four-phonon processes, after a fit of force constants to given forces (32 atoms, 150 three-phonon q-points): 7.0 min on 16 vCPUs (AMD EPYC).", "Together these used 5.4 vCPU-hours."]}}